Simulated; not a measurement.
{"formula": "CdMoTeO6", "space_group": "P-42_1m", "property": "point defect", "of": {"defect": "O vacancy", "site": ["O", "4e", 0.1821, 0.6821, 0.4321]}, "method": {"name": "HSE06 supercell at one k-point, with the atoms held where r²SCAN+rVV10 left them after a search in PBEsol, and corrected for its size", "program": "VASP 6.6.1, with our DFT code for the band gap and the permittivities, and pydefect 0.10.1 for the correction", "known_error": "Seven anion vacancies' levels were 0.5 eV from measured ones on average."}, "notes": ["In such a compound of Mo, HSE06's gap may be too wide as well as too narrow, and the levels' depths err with it.", "The remaining notes are on the crystal's structure and ground state.", "In a wide-gap oxide of Ti, V, Nb, Ta, Mo or W, the gap in r²SCAN+rVV10 is typically 0 to 15% below the measured edge of absorption, by our tests."], "caution": "Some of these results are doubtful; see the notes after them.", "structure": {"cell": {"a": 5.261, "c": 8.991}, "sites": [["Cd", "2a", 0, 0, 0], ["Mo", "2c", 0, 0.5, 0.3155], ["Te", "2c", 0, 0.5, 0.7383], ["O", "4e", 0.1821, 0.6821, 0.4321], ["O", "4e", 0.2823, 0.7823, 0.7869], ["O", "4e", 0.306, 0.806, 0.1258]], "relaxed_in": "r²SCAN+rVV10", "starting_structure": "a measured one from the Crystallography Open Database"}, "values": {"host_band_gap_eV": 4.32, "stable_charges": null, "transition_levels": [{"charges": "+2/+1", "above_valence_band_eV": 2.76, "below_conduction_band_eV": 1.56}, {"charges": "+1/-1", "above_valence_band_eV": null, "below_conduction_band_eV": null}, {"charges": "-1/-2", "above_valence_band_eV": null, "below_conduction_band_eV": null}]}, "ground_state": {"method": "r²SCAN+rVV10", "program": "our DFT code", "energy_above_hull_meV_per_atom": 9, "magnetic_order": "none"}, "notes_on_the_results": {"notes": ["Charges from +2 to −2 were calculated, in a supercell of 72 atoms whose images lie 10.5 Å apart. There, at one mean-value k-point, away from Γ, VASP relaxed eleven defect structures with PBEsol, and then, with r²SCAN+rVV10, the best at each charge that the defect held. A relaxation stops, often at its first step in the second functional, once it is predicted to gain under 4 meV more in the first or 8 meV in the second, and that gain is counted. One that runs out of steps may have up to 50 meV left. The size correction (after Kumagai and Oba) uses a static permittivity of 8 to 31 by axis. Of three sites it is on the one that is lowest at a charge of +2, by 0.03 and 0.71 eV in PBEsol. Its other charges were started only there, and on another site its levels may differ.", "VASP then ran HSE06 on six of the defect's structures and on the perfect cell, with the atoms held. Those are the states that were stable in r²SCAN or might become so, and the hybrid hasn't tested any other charge. The valence-band top is the perfect cell's highest level, moved by r²SCAN's step from its k-point to the true top, and the gap of 4.3 eV is HSE06's by our DFT code. These values leave out spin–orbit coupling, which narrows the ground state's gap by 0.03 eV.", "The study in r²SCAN has these doubts. At a charge of −1, but for the move of the conduction-band bottom to HSE06's, electrons are bound hardly more deeply than in the perfect crystal, if at all, and may lie on the host. So that charge isn't counted. The closed shell at a charge of 0 came out unstable beside a stable open one, from whose structure it wasn't started. So a lower form or spin of it may have been missed, and its energy and levels aren't settled. By this method an electron also traps itself in the perfect crystal, by 0.66 eV, so no more than the rest of its depth binds it to the defect. Whether a charge more negative than 0 is stable isn't known, since that turns on an energy that this method can't give. The hybrid ran only on its structures, so a level beside a charge of 0 and −1 isn't settled here either.", "As the Fermi level rises through the gap, the defect's charge seems to go from +2 to +1, then −1, then −2. (+2/+1) lies 2.76 eV above the valence-band top and 1.56 eV below the conduction-band bottom. (+1/−1) isn't settled, and came out 3.91 eV above the valence-band top and 0.41 eV below the conduction-band bottom. It takes more than one electron at once (negative U), and there the charge 0 lies 0.17 eV higher. (−1/−2) isn't settled, and came out 4.18 eV above the valence-band top and 0.14 eV below the conduction-band bottom.", "Counting from the valence-band top, the study from r²SCAN+rVV10's energies, in the same gap, has (+2/+1) at 2.57 eV; (+1/−1) unsettled at 3.94 eV; (−1/−2) at 3.98 eV. That study's energy at a charge of +1 isn't plain r²SCAN's, whose self-interaction tends to spread a carrier. The trapped electron's energy is taken from its orbital, as calculated in the same structure without that carrier. Not all of that study's levels are settled.", "At a charge of +2, its nearest Mo (at first 1.71 Å away) moves about 0.75 Å outwards. At a charge of +1, with one unpaired electron and 83% of the atoms' spin on one Mo, its nearest Mo (at first 1.71 Å away) moves about 0.7 Å outwards. At a charge of −1, with one unpaired electron and 80% of the atoms' spin on one Mo, one O atom nearby moves 2.3 Å, into the empty site (so that the vacancy is then on that atom's site), and then has 1 Mo at 1.70 Å. At a charge of −2, its nearest Mo (at first 1.71 Å away) moves about 0.05 Å outwards.", "At a charge of +1, HSE06 leaves a force of 1.2 eV/Å, net of any in the perfect cell, on an atom, so that state might gain up to some tenths of an eV by relaxing. With self-interaction taken out, the study in r²SCAN traps an electron 1.75 eV from the conduction-band bottom, at a charge of +1. Methods can differ by half an eV or more on such a carrier, even on one structure.", "That near the conduction-band bottom, and at so high a charge, (−1/−2) may not lie in the gap at all, given the error of the correction for the cell's size.", "At a charge of −1 the vacancy has moved from the site that is named to a neighbouring one, which may be of another kind. Only the nearest neighbours are listed, so longer bonds may be left out."]}, "run_times": {"this_property": ["Our DFT code, r²SCAN single point, 2 runs (18 atoms): 18 s (36 k-points) and 24 s (150 k-points) on 4 vCPUs (AMD EPYC).", "Our DFT code, r²SCAN single point with band energies, 3 runs (18 atoms, 36 k-points): from 20 s (bands at 29 k-points) to 32 s (bands at 45 k-points) on 4 vCPUs (AMD EPYC), summing to 72 s.", "Our DFT code, HSE06 single point with band energies (18 atoms, 32 k-points, bands at 3 k-points): 69 s on 16 vCPUs (AMD EPYC).", "Our DFT code, r²SCAN single point with band energies (18 atoms, 72 k-points, bands at 4 k-points): 15 s on 4 vCPUs (AMD EPYC).", "Our DFT code, r²SCAN DFPT Γ-point phonons, permittivity and Born charges with their ground state (18 atoms, 36 k-points, further k-points of its own for the field's response): 37 s on 16 vCPUs (AMD EPYC).", "pydefect, finite-size charge corrections, 23 runs: 2 to 5 s each on 4 vCPUs, summing to 55 s.", "Its runs, timed or not, include those on the perfect crystal, and the semilocal search for the defect's structures."]}}